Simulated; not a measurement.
{"title": "GeH₄(g) → GeH₃* + H*, at an adatom and the nearest rest atom (bare Si and bare Si) on Si(111)-2×2 with adatoms", "sort": "dissociative adsorption", "process": "epitaxy on Si from the vapour, or its doping, pretreatment or contamination", "equation": "GeH₄(g) → GeH₃* + H*", "surface": "Si(111)-2×2 with adatoms: one adatom over a second-layer atom (the T4 site) and one rest atom in each 2×2 unit, as a model of the clean face's larger reconstruction. It is clean. The site is an adatom and the nearest rest atom (Si and Si), which are bare. In the equation, * marks a group on the surface.", "molecules": ["germane"], "series": [{"series": "dissociative adsorption, as the face changes (reaction: GeH₄(g) → GeH₃* + H*; crystal: Si; cover of the other sites: none)", "what_changes": "the face", "here": "(111)-2×2 with adatoms, at an adatom and the nearest rest atom (bare Si and bare Si)"}, {"series": "dissociative adsorption, as the reaction changes (crystal: Si; face: (111)-2×2 with adatoms; cover of the other sites: none; at an adatom and the nearest rest atom (bare Si and bare Si))", "what_changes": "the reaction", "here": "GeH₄(g) → GeH₃* + H*"}, {"series": "dissociative adsorption, as the crystal changes (reaction: GeH₄(g) → GeH₃* + H*; face: (111)-2×2 with adatoms; cover of the other sites: none; site: an adatom and the nearest rest atom)", "what_changes": "the crystal", "here": "Si, at an adatom and the nearest rest atom (bare Si and bare Si)"}], "method": {"slab": "The slab has 8 atomic layers, and was built at the bulk's r²SCAN+rVV10 lattice constants. Its lowest two layers are held, as is the underside's ending of H. The top's reconstruction and cover were chosen, and weren't tested against others. For this record DFT relaxed all but the 36 held atoms of the slab's 111 (Si₉₉H₁₂), in a periodic cell of 13.31 by 13.31 Å at 60° (1.54 nm²) that is 30 Å high.", "dft": "Plane-wave PAW DFT in our DFT code, with a cutoff of 510 eV (around which the plane waves fade out), a 2×2 mesh of k-points shifted from Γ by 0.5 and 0.5 of a step, Gaussian smearing of 0.02 eV and a dipole correction. Each gas is one molecule in a box, at the same cutoff. Structures were converged on r²SCAN+rVV10's own forces, to 0.03 eV/Å unless a doubt says otherwise, by our optimiser, in which a learned potential only chooses the next point. Each energy is then a single point with a search for lower electronic states, magnetic ones included. The values in HSE06-D3(BJ), rev-vdW-DF2 and RPBE are such single points on r²SCAN+rVV10's structures, and not those methods' own minima or saddles. RPBE has no dispersion term, so can put a state that dispersion binds, as it does a large adsorbed molecule, far too high.", "search": "Paths were searched with the potential PET-MAD (PET-MAD-S 1.6, learned from r²SCAN without spin), with D3(BJ) added. From 4 choices of reacting atoms it relaxed 99 poses with the bonds half made, tried to climb from 10 of them to saddles, and drove the bonds from 10 other starts, and found 12 paths, repeats included. The choices were of these sorts: GeH₃ goes to the Si adatom and H to the Si rest atom; GeH₃ goes to the Si rest atom and H to the Si adatom. 2 of the lowest paths were then tried in DFT. The record gives one that runs downhill from the gas if there is one, and otherwise the lowest, preferring those without side reactions. Each saddle has a negative curvature in DFT, and was followed down on both sides. A lower path, or another reaction altogether, may exist. Any barrier between the gas and the path's start wasn't searched for in DFT.", "zero_point_terms": "They are harmonic, from the vibrations of 14 atoms at and around the reacting bonds, with all the others held. Each is for r²SCAN+rVV10's own states, and needn't suit a method whose value is between others.", "warnings": "The optimiser's points go through the program's interface for dynamics, which can warn of a trajectory's energy whenever the search jumps to an unrelated structure. A real change of electronic state at a given structure shows against its single point, and is then listed as a doubt."}, "known_errors": ["This sort of step missed our check against measurements. Against 3 measured activation energies of hydrides' and HCl's sticking on Si(001) and Ge(001), with zero-point terms added and the lowest of our mechanisms for each, r²SCAN+rVV10 was off by 0.33 eV on average (98% of their mean size), and too low in each. On the same structures the error was 0.26 eV (77%) in HSE06-D3(BJ), 0.21 eV (62%) in rev-vdW-DF2, 0.19 eV (57%) in RPBE. An apparent activation energy of sticking is only a rough measure of the saddle's energy from the gas.", "In 94 random steps of this kind, a second search with two to four times the tries found a path more than 0.1 eV lower, or one with no barrier, in 6, where barriers averaged 1.0 eV. Six slower ones hadn't ended, and neither search can find a mechanism that wasn't among its routes.", "On our structures, mostly of non-metals, VASP's single points repeated 133 of r²SCAN+rVV10's barriers to 0.008 eV on average (1% of their mean size), and 159 reaction energies to 0.012 eV (1%). A finer k-mesh moved such values by under 0.01 eV on average (under 1%), and by 0.17 eV at most.", "Energies are electronic ones, extrapolated to no smearing, with no zero-point, thermal or entropy terms and no spin–orbit coupling. They hold for this slab and coverage, and the slab's size wasn't varied for this case."], "reacting_bonds": {"site_and_mechanism": "GeH₃ goes to the Si adatom and H to the Si rest atom", "bonds_to_form": ["Ge112–Si110", "H113–Si3"], "bonds_to_break": ["Ge112–H113"]}, "outcome": "One saddle was found on the path.", "values": [{"quantity": "barrier", "definition": "The energy of the saddle less that of the path's start.", "eV": {"r²SCAN+rVV10": 0.8, "HSE06-D3(BJ)": 0.89, "rev-vdW-DF2": 0.77, "RPBE": 0.71}, "agreement": "The slab's 3 methods with dispersion span 0.12 eV, or 15% of r²SCAN+rVV10's value.", "zero_point_term_to_add_eV": {"r²SCAN+rVV10": -0.09}}, {"quantity": "saddle's energy from the gas", "definition": "The energy of the saddle less that of the reactants apart. It's negative where the saddle lies below the gas's level.", "eV": {"r²SCAN+rVV10": 0.53, "HSE06-D3(BJ)": 0.5, "rev-vdW-DF2": 0.49, "RPBE": 0.85}, "agreement": "The slab's 3 methods with dispersion agree on the sign, and span 0.04 eV, or 8% of r²SCAN+rVV10's value. RPBE, without dispersion, has the same sign as r²SCAN+rVV10.", "zero_point_term_to_add_eV": {"r²SCAN+rVV10": -0.08}}, {"quantity": "reverse barrier", "definition": "The energy of the saddle less that of the path's end.", "eV": {"r²SCAN+rVV10": 2.48, "HSE06-D3(BJ)": 2.61, "rev-vdW-DF2": 2.22, "RPBE": 2.38}, "agreement": "The slab's 3 methods with dispersion span 0.39 eV, or 16% of r²SCAN+rVV10's value.", "zero_point_term_to_add_eV": {"r²SCAN+rVV10": -0.14}}, {"quantity": "largest rise", "definition": "Each method's own largest rise from one state to a later one, between the reactants and the products, among the states that it calculated. In r²SCAN+rVV10 it's from the path's start to the saddle.", "eV": {"r²SCAN+rVV10": 0.8, "HSE06-D3(BJ)": 0.89, "rev-vdW-DF2": 0.77, "RPBE": 0.85}, "agreement": "The slab's 3 methods with dispersion span 0.12 eV, or 15% of r²SCAN+rVV10's value.", "zero_point_term_to_add_eV": {"r²SCAN+rVV10": -0.09}}, {"quantity": "adsorption energy", "definition": "The energy of the path's start less that of the reactants apart. It's negative where the gas binds, before it reacts. Only places near the reacting sites were searched.", "eV": {"r²SCAN+rVV10": -0.27, "HSE06-D3(BJ)": -0.39, "rev-vdW-DF2": -0.28, "RPBE": 0.14}, "agreement": "The slab's 3 methods with dispersion agree on the sign, and span 0.12 eV, or 44% of r²SCAN+rVV10's value. RPBE, without dispersion, has the opposite sign to r²SCAN+rVV10.", "zero_point_term_to_add_eV": {"r²SCAN+rVV10": 0.01}}, {"quantity": "reaction energy", "definition": "The energy of the path's end less that of the reactants apart. It's negative where the step releases energy. The product is the minimum in which this path ends, and may not be the lowest.", "eV": {"r²SCAN+rVV10": -1.94, "HSE06-D3(BJ)": -2.11, "rev-vdW-DF2": -1.73, "RPBE": -1.53}, "agreement": "The slab's 3 methods with dispersion agree on the sign, and span 0.38 eV, or 20% of r²SCAN+rVV10's value. RPBE, without dispersion, has the same sign as r²SCAN+rVV10.", "zero_point_term_to_add_eV": {"r²SCAN+rVV10": 0.06}}, {"quantity": "reaction energy to the lowest product found", "definition": "The same equation's energy, to the lowest product of a separate search over sites and conformers, which a learned potential proposed and DFT relaxed. No path to that product was calculated. This case's series take this value. Its route or site, before it relaxed: GeH₃ goes to the Si rest atom and H to the Si adatom. In it Si3 is bonded to Si15, Si14, Si17 and Ge112; Si4 is bonded to Si16, Si13, Si18 and Si110; Si110 is bonded to H113, Si2, Si6, Si4 and Si16; Ge112 is bonded to H115, H114, H116 and Si3; H113 is bonded to Si110. It's the lower of the two in r²SCAN+rVV10, but in RPBE the product of the plain reaction energy lies lower.", "eV": {"r²SCAN+rVV10": -2.06, "HSE06-D3(BJ)": -2.27, "rev-vdW-DF2": -1.84, "RPBE": -1.47}, "agreement": "The slab's 3 methods with dispersion agree on the sign, and span 0.43 eV, or 21% of r²SCAN+rVV10's value. RPBE, without dispersion, has the same sign as r²SCAN+rVV10."}], "rate_constants": {"about": "log₁₀ of rates in s⁻¹ over one saddle at one site, by harmonic transition-state theory. Each takes its method's energies, and r²SCAN+rVV10's quantum vibrations of the atoms that the zero-point terms cover, with those under 50 cm⁻¹ raised to that. The spread is that of the methods with dispersion. It isn't the whole error, since tunnelling, other paths, anharmonic motion and the other atoms' entropy are left out. None is given where a barrier is too low for the theory, or from a molecule that the method binds by under 3kT. They haven't been checked against measurements, and aren't rates of growth or etching.", "tables": [{"of": "From the gas over the saddle. It's for a free site and an ideal gas at 1 Torr, and holds while adsorbed molecules mostly desorb again. None is given where they would mostly fill the site.", "rates": [{"celsius": 400, "log10_per_second": {"r²SCAN+rVV10": -0.2, "HSE06-D3(BJ)": 0.0, "rev-vdW-DF2": 0.0, "RPBE": -2.6}, "spread_in_decades": 0.2}, {"celsius": 600, "log10_per_second": {"r²SCAN+rVV10": 0.8, "HSE06-D3(BJ)": 1.0, "rev-vdW-DF2": 1.0, "RPBE": -1.1}, "spread_in_decades": 0.2}, {"celsius": 800, "log10_per_second": {"r²SCAN+rVV10": 1.4, "HSE06-D3(BJ)": 1.6, "rev-vdW-DF2": 1.6, "RPBE": -0.1}, "spread_in_decades": 0.2}, {"celsius": 1000, "log10_per_second": {"r²SCAN+rVV10": 1.9, "HSE06-D3(BJ)": 2.1, "rev-vdW-DF2": 2.1, "RPBE": 0.7}, "spread_in_decades": 0.2}]}, {"of": "From the path's start over the saddle. The molecule can desorb instead, so this doesn't rank gases by how readily they react.", "rates": [{"celsius": 400, "log10_per_second": {"r²SCAN+rVV10": 6.3, "HSE06-D3(BJ)": 5.7, "rev-vdW-DF2": 6.5, "RPBE": null}, "spread_in_decades": 0.8}, {"celsius": 600, "log10_per_second": {"r²SCAN+rVV10": 7.6, "HSE06-D3(BJ)": 7.1, "rev-vdW-DF2": 7.7, "RPBE": null}, "spread_in_decades": 0.6}, {"celsius": 800, "log10_per_second": {"r²SCAN+rVV10": null, "HSE06-D3(BJ)": 8.0, "rev-vdW-DF2": null, "RPBE": null}}, {"celsius": 1000, "log10_per_second": {"r²SCAN+rVV10": null, "HSE06-D3(BJ)": 8.6, "rev-vdW-DF2": null, "RPBE": null}}]}, {"of": "Backwards from the path's end over the saddle.", "rates": [{"celsius": 400, "log10_per_second": {"r²SCAN+rVV10": -4.1, "HSE06-D3(BJ)": -5.1, "rev-vdW-DF2": -2.3, "RPBE": -3.4}, "spread_in_decades": 2.8}, {"celsius": 600, "log10_per_second": {"r²SCAN+rVV10": 0.0, "HSE06-D3(BJ)": -0.8, "rev-vdW-DF2": 1.4, "RPBE": 0.5}, "spread_in_decades": 2.2}, {"celsius": 800, "log10_per_second": {"r²SCAN+rVV10": 2.6, "HSE06-D3(BJ)": 1.9, "rev-vdW-DF2": 3.7, "RPBE": 3.0}, "spread_in_decades": 1.8}, {"celsius": 1000, "log10_per_second": {"r²SCAN+rVV10": 4.3, "HSE06-D3(BJ)": 3.8, "rev-vdW-DF2": 5.3, "RPBE": 4.7}, "spread_in_decades": 1.5}]}]}, "notes": ["HSE06-D3(BJ)'s values are less sure, since the program warned of the saddle (dispersion reference change)."], "states": {"about": "All of these are r²SCAN+rVV10's, unless a key names another method. An atom's number is its place in the cell, and a bonded neighbour is any atom within about 1.3 times the sum of the covalent radii, which at a saddle can be a mere contact. Energies count from the surface before the step, with any arriving gas far away. An imaginary wavenumber is from DFT's curvature along a direction that the optimiser's model gave, so its size is a lower limit. Stiff vibrations are the harmonic ones above 1300 cm⁻¹, of the atoms around the reacting bonds alone. Bader's charges are left out where their basins were doubtful, and on a slab with covalent bonds between like atoms, where their signs can mislead. Löwdin's are on another scale, and are too positive by the electrons that their orbitals miss, as their mean shows. A slab's gap and edges are those of the whole thin slab at its k-points, surface states and underside included, so they aren't the material's own. Those points omit Γ, so they can overstate even the slab's gap, and serve only to compare states. Where a molecule has no bound empty level, its LUMO is a state of its box. The dipole is the whole cell's, and is positive where its positive end is on top.", "in_order": [{"state": "the surface before the step", "is": "a minimum", "bonded_neighbours_Å": {"Si3": "Si15 2.35, Si17 2.35, Si14 2.35", "Si110": "Si16 2.40, Si2 2.46, Si4 2.47, Si6 2.47"}, "loewdin_charges_e": {"Si3": -0.18, "Si110": 0.15, "mean of all atoms": 0.04}, "gap_eV": {"r²SCAN+rVV10": 0.8, "HSE06-D3(BJ)": 1.12}, "band_edges_from_the_vacuum_eV": {"r²SCAN+rVV10": {"highest_filled": -5.12, "lowest_empty": -4.32}, "HSE06-D3(BJ)": {"highest_filled": -5.25, "lowest_empty": -4.12}}, "dipole_e_Å": -0.23}, {"state": "the arriving gas", "is": "a molecule of GeH₄", "lengths_Å": {"Ge112–H113": 1.52}, "stiff_vibrations_per_cm": [2165, 2175, 2176, 2176], "bonded_neighbours_Å": {"Ge112": "H113 1.52, H116 1.52, H115 1.52, H114 1.52", "H113": "Ge112 1.52"}, "loewdin_charges_e": {"Ge112": 0.39, "H113": -0.04, "mean of all atoms": 0.04}, "homo_lumo_gap_eV": {"r²SCAN+rVV10": 8.5, "HSE06-D3(BJ)": 8.66}}, {"state": "the path's start", "is": "a minimum", "energy_eV": -0.27, "lengths_Å": {"Ge112–Si110": 4.9, "H113–Si3": 4.31, "Ge112–H113": 1.53}, "stiff_vibrations_per_cm": [2115, 2146, 2162, 2167], "bonded_neighbours_Å": {"Si3": "Si17 2.36, Si14 2.36, Si15 2.36", "Si110": "Si16 2.40, Si4 2.47, Si2 2.47, Si6 2.47", "Ge112": "H114 1.52, H115 1.52, H116 1.52, H113 1.53", "H113": "Ge112 1.53"}, "loewdin_charges_e": {"Si3": -0.18, "Si110": 0.14, "Ge112": 0.36, "H113": -0.07, "mean of all atoms": 0.04}, "gap_eV": {"r²SCAN+rVV10": 0.79, "HSE06-D3(BJ)": 1.11}, "dipole_e_Å": -0.18}, {"state": "the saddle", "is": "a saddle", "energy_eV": 0.53, "lengths_Å": {"Ge112–Si110": 2.94, "H113–Si3": 1.87, "Ge112–H113": 1.75}, "angles_deg": {"H113–Ge112–Si110": 76, "Ge112–H113–Si3": 171}, "imaginary_wavenumber_per_cm": 727, "stiff_vibrations_per_cm": [1955, 2073, 2101], "bonded_neighbours_Å": {"Si3": "H113 1.87, Si14 2.34, Si17 2.34, Si15 2.37", "Si110": "Si2 2.42, Si6 2.43, Si16 2.48, Si4 2.61, Ge112 2.94", "Ge112": "H114 1.53, H115 1.53, H116 1.55, H113 1.75, Si110 2.94", "H113": "Ge112 1.75, Si3 1.87"}, "loewdin_charges_e": {"Si3": -0.05, "Si110": 0.16, "Ge112": 0.2, "H113": -0.03, "mean of all atoms": 0.04}, "gap_eV": {"r²SCAN+rVV10": 0.45, "HSE06-D3(BJ)": 0.68}, "dipole_e_Å": -0.29}, {"state": "the path's end", "is": "a minimum", "energy_eV": -1.94, "lengths_Å": {"Ge112–Si110": 2.39, "H113–Si3": 1.49, "Ge112–H113": 4.98}, "stiff_vibrations_per_cm": [2118, 2134, 2137, 2150], "bonded_neighbours_Å": {"Si3": "H113 1.49, Si15 2.34, Si14 2.34, Si17 2.34", "Si110": "Ge112 2.39, Si4 2.46, Si2 2.46, Si6 2.47, Si16 2.69", "Ge112": "H116 1.53, H114 1.53, H115 1.53, Si110 2.39", "H113": "Si3 1.49"}, "loewdin_charges_e": {"Si3": 0.16, "Si110": 0.12, "Ge112": 0.26, "H113": -0.04, "mean of all atoms": 0.04}, "gap_eV": {"r²SCAN+rVV10": 0.72, "HSE06-D3(BJ)": 1.03}, "dipole_e_Å": -0.11}]}, "structures": {"about": "Positions in Å of the reacting groups and the atoms that hold them, with the vacuum along +z. The slab is periodic in its plane, so two bonded atoms may be printed a cell apart. The minima and saddles are r²SCAN+rVV10's.", "the path's start": "Si2 8.93 0.10 17.57; Si3 5.55 1.93 18.18; Si4 12.09 1.92 17.57; Si6 8.93 3.75 17.57; Si14 6.58 0.13 17.06; Si15 3.48 1.93 17.06; Si16 9.98 1.93 16.45; Si17 6.58 3.72 17.05; Si110 9.98 1.93 18.85; Ge112 8.19 5.98 20.93; H113 7.30 5.53 19.76; H114 7.83 7.41 21.28; H115 7.93 5.06 22.11; H116 9.65 5.89 20.50", "the saddle": "Si2 8.94 0.10 17.54; Si3 5.65 1.92 17.99; Si4 12.04 1.92 17.64; Si6 8.94 3.75 17.54; Si14 6.63 0.05 16.98; Si15 3.45 1.93 17.11; Si16 10.00 1.93 16.44; Si17 6.62 3.80 16.98; Si110 9.76 1.93 18.91; Ge112 7.68 2.16 20.97; H113 6.77 1.94 19.49; H114 7.22 3.59 21.30; H115 6.87 1.16 21.81; H116 9.10 2.07 21.60", "the path's end": "Si2 9.01 0.18 17.64; Si3 5.55 1.92 17.77; Si4 11.99 1.92 17.64; Si6 9.01 3.67 17.64; Si14 6.69 0.02 17.03; Si15 3.34 1.92 17.01; Si16 9.99 1.92 16.39; Si17 6.69 3.83 17.03; Si110 10.00 1.92 19.08; Ge112 10.00 1.89 21.47; H113 5.53 1.92 19.26; H114 9.31 3.14 22.03; H115 9.25 0.66 21.98; H116 11.43 1.84 22.00"}, "run_times": ["relaxations with the learned potential PET-MAD and D3(BJ) (111 atoms): 31 s on 8 vCPUs (AMD EPYC).", "search for the step's paths with the learned potential PET-MAD and D3(BJ) (116 atoms): 1,788 s on 16 vCPUs (AMD EPYC).", "r²SCAN+rVV10 relaxation in our DFT code, with the learned potential PET-MAD choosing the steps, 7 runs (111 to 116 atoms): 46 to 369 s each on 16 vCPUs (AMD EPYC, Intel Xeon).", "r²SCAN+rVV10 single point in our DFT code, with a search for lower electronic states, 10 runs (111 to 116 atoms): 126 to 415 s each on 16 vCPUs (AMD EPYC, AMD EPYC 9755).", "r²SCAN+rVV10 relaxation of a molecule in our DFT code, with the learned potential PET-MAD choosing the steps (5 atoms): 18 s on 8 vCPUs (AMD EPYC).", "r²SCAN+rVV10 single point of a molecule in our DFT code, with a search for lower electronic states (5 atoms): 19 s on 8 vCPUs (AMD EPYC).", "r²SCAN+rVV10 search for saddles and their ends in our DFT code, with the learned potential PET-MAD choosing the steps (116 atoms): 1,012 s on 16 vCPUs (AMD EPYC).", "search for the lowest product with the learned potential PET-MAD and D3(BJ) (116 atoms): 268 s on 16 vCPUs (AMD EPYC).", "rev-vdW-DF2 single point in our DFT code, with a search for lower electronic states, 2 runs (111 to 116 atoms): 88 to 276 s each on 16 vCPUs (AMD EPYC, AMD EPYC 9755).", "RPBE single point in our DFT code, with a search for lower electronic states, 2 runs (111 to 116 atoms): 73 to 173 s each on 16 vCPUs (AMD EPYC, AMD EPYC 9755).", "HSE06-D3(BJ) single point in our DFT code, with a search for lower electronic states (116 atoms): 20 s on one H100.", "rev-vdW-DF2 single point of a molecule in our DFT code, with a search for lower electronic states (5 atoms): 11 s on 8 vCPUs (AMD EPYC).", "RPBE single point of a molecule in our DFT code, with a search for lower electronic states (5 atoms): 6 s on 8 vCPUs (AMD EPYC).", "HSE06-D3(BJ) single point of a molecule in our DFT code, with a search for lower electronic states (5 atoms): 16 s on 8 vCPUs (AMD EPYC).", "HSE06-D3(BJ) single point in our DFT code, with a search for lower electronic states (111 atoms): 20 s on one H200.", "rev-vdW-DF2 single points on 3 structures in our DFT code, with a search for lower electronic states (116 atoms): 535 s on 16 vCPUs (AMD EPYC).", "RPBE single points on 3 structures in our DFT code, with a search for lower electronic states (116 atoms): 410 s on 16 vCPUs (AMD EPYC).", "HSE06-D3(BJ) single points on 3 structures in our DFT code, with a search for lower electronic states (116 atoms): 67 s on one H200.", "r²SCAN+rVV10 force constants by finite differences in our DFT code, 4 runs (111 to 116 atoms): 598 to 1,403 s each on 16 vCPUs (AMD EPYC).", "r²SCAN+rVV10 force constants by finite differences in our DFT code (5 atoms): 53 s on 8 vCPUs (AMD EPYC)."]}